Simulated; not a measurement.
{"fragment": "Ni(CH2CHCH2)2", "formula": "NiC6H10", "covered_by": "CH2CHCH2*, 6 in the cell, or 5.2 a nm²", "face": "NiSi₂(111)", "about": "Part of a network of reactions for the thermal atomic layer deposition of NiSi2 on itself. The slab was cut from the crystal at rev-vdW-DF2's lattice (a = 5.437 Å), and is 10.9 Å thick, with its lowest 50% of atoms held and Si outermost. In rev-vdW-DF2 it had the lowest surface energy of 18 endings of 9 low-index faces that aren't polar, each in its smallest cell, at chemical potentials midway between those of the film's equilibria with its two neighbouring solids. In rev-vdW-DF2's tests of this slab with Cl, CO and an adatom, a finer k-mesh than the energies' moved an energy of adsorption by up to 0.02 eV (2.5%), a wider cell (where the site was the same) by 0.009 eV (1.1%), and more held layers by 0.01 eV (1.2%), where the percentages are of those energies' mean size.", "method": "Plane-wave PAW DFT in our DFT code. rev-vdW-DF2 made the structures and vibrations, from starts that learned potentials proposed, and r²SCAN+rVV10, optB88-vdW and RPBE are single points on those structures. optB88-vdW is close kin to rev-vdW-DF2, so their agreement shows little. RPBE has no dispersion, so it binds large fragments too weakly, to the slab and to each other. A star marks what is adsorbed. Energies are electronic, with no zero-point energy unless they say so. PET-MAD ran with D3 dispersion. The slab is Ni36Si72, with its lowest 54 atoms held, in a cell of 1.15 nm² by 32.5 Å, with a dipole correction. Its k-mesh is 2×2 shifted for structures and 3×3 shifted for energies, which are extrapolated from a Gaussian smearing of 0.2 eV. Each energy had a search for lower electronic states. rev-vdW-DF2's also tested for a magnet, and the other methods have spin only where it found one. In a bond or a structure the slab's atoms are marked (s) and the layer's (l), and z is from the slab's highest atom under the layer alone. Atoms count as bonded within 1.22 times the sum of their covalent radii plus 0.1 Å, and hollows of different stacking aren't told apart. Wavenumbers are with the slab held still, so by the reduced mass the stretch of a bond to one of its atoms is too low, by up to about half where that atom is much the lighter. The layer is held still too, so the stretch of a heavy atom's bond to one of its light atoms can be several times too low. The layer's copies are spectators, and whatever the equation names is added to them. Every structure has that same count, which stay whole on the slab but are arranged anew, and its energy is taken against the layer alone, as its own search arranged it, which needn't be the lowest way. What is added can squeeze the spectators into the rest of a small cell, which can cost more than on a wide face at this coverage. Only a metal atom that is added, bare or in a complex, may bond to spectators, and not if one of its ligands is their like. Any other bond to one counts as another species, and so as another step. Whether such a layer would form, or last at a process's temperature, isn't tested here.", "the_layer_alone_in_rev-vdW-DF2": {"copies_by_their_bonds": {"C to 1 Si": 4, "C to 1 Si (×3)": 2}, "it_rebuilds_the_face": "It moves atoms of the slab by up to about 0.9 Å."}, "known_errors": ["Against 9 binding energies of H, O and small molecules on Ru, Rh and Ir, derived from measurements, the mean absolute error was 0.33 eV (29% of the mean size) in rev-vdW-DF2, 0.49 (43%) in r²SCAN+rVV10, 0.33 (29%) in optB88-vdW and 0.29 (25%) in RPBE. In rev-vdW-DF2, all of them were too strong. RPBE's error is mostly that of NH₃ and two alkanes, which it binds too weakly or not at all. In rev-vdW-DF2, 7 differences between them of over 0.2 eV (0.61 on average) were 25% off, and 100% had the right sign. So rev-vdW-DF2 missed our pass mark (0.2 eV and 25%, with differences under 50% off and 85% right in sign). Trends between faces are barely tested. No measured case had a halogen, a precursor or a large ligand, or was on Mo or a compound.", "In all 26 whole reactions that were checked against tabulated enthalpies (of metal halides, carbonyls and RuO₄), all four methods put the way from the gaseous precursor to the film too far uphill, by a mean 1.6 to 1.9 eV a molecule (47% to 57% of the mean size). Their spread doesn't show this error, and how it's shared among the steps is unknown.", "That check is of clean faces. Among spectators only two values were checked, water's binding among O on Ru and CO's barrier to burning among O on Rh (with 0.44 of a layer, against the measured 0.5), and the mean absolute error was 0.18 eV (20% of the mean size) in rev-vdW-DF2, 0.33 (37%) in r²SCAN+rVV10, 0.18 (21%) in optB88-vdW and 0.27 (30%) in RPBE. These are too few for a pass.", "A lower arrangement may exist. A fragment that is no step's reactant has seldom had such a start.", "Of 161 random states and tops on covered faces, a search twice as long from another seed found one lower by over 0.1 eV for 29 (18%), by 1.12 eV at most, and only a higher one for 25. It found one for 1 of the 2 that had none.", "In 14 random cases with no spin in the narrower cells, VASP's r²SCAN+rVV10 gave the saddles' heights over their two ends within 0.008 eV of this program's on average (1.0% of their mean size), and 0.04 eV at worst."], "search": "The learned potential PET-MAD relaxed 112 starts, and then 160 changes to the lowest. The starts brought the free molecule down onto the layer or into a hole in it, or took its poses from the clean face, so a lower form may lie behind a barrier. Some were set aside, as one of the slab's atoms left its site (12 starts); two spectators came within bonding distance (9 starts); it bonded to a spectator (8 starts); a spectator rose out of contact with the slab (4 starts); a spectator broke up (3 starts); it broke up (2 starts). Another learned potential relaxed the lowest again. DFT relaxed 6 of the proposed structures.", "reaction": "Ni(CH2CHCH2)2(g) → Ni(CH2CHCH2)2*", "its_energy_eV": {"covered": {"rev-vdW-DF2": -0.59, "r²SCAN+rVV10": -0.63, "optB88-vdW": -0.8, "RPBE": 0.32, "range": "1.12 eV, 191% of their mean size (0.21 eV without RPBE)", "signs": "differ, but only by RPBE's"}, "clean": {"rev-vdW-DF2": -2.9, "r²SCAN+rVV10": -3.17, "optB88-vdW": -2.99, "RPBE": -1.52}}, "rise_from_the_clean_face_eV": {"rev-vdW-DF2": 2.31, "r²SCAN+rVV10": 2.55, "optB88-vdW": 2.18, "RPBE": 1.84, "range": "0.71 eV, 32% of their mean size (0.37 eV without RPBE)", "signs": "agree"}, "in_rev-vdW-DF2": {"bonded": "it lies clear of the slab", "bonded_on_the_clean_face": "Ni to 1 Ni and 2 Si; C to 1 Si (×2)", "bonds_to_the_slab_Å": "none, and the nearest contact is 3.82 Å", "own_bonds_Å": {"Ni1–C2": 2.02, "Ni1–C5": 1.97, "C2–C5": 1.41, "Ni1–C7": 2.01, "C5–C7": 1.42, "Ni1–C10": 2.01, "Ni1–C13": 1.97, "C10–C13": 1.42, "Ni1–C15": 2.01, "C13–C15": 1.41}, "bader_charge_e": 0.01, "bader_charges_e": {"Ni1": 0.51, "C2": -0.14, "C5": -0.08, "C7": -0.15, "C10": -0.15, "C13": -0.09, "C15": -0.14}, "work_function_eV": {"the_layer_alone": 3.99, "with_it": 3.89}, "wavenumbers_cm-1": "32 36 39 46 66 74 117 131 148 321 372 375 394 405 450 474 501 661 698 744 757 834 866 878 890 892 896 958 981 1003 1006 1202 1204 1207 1208 1376 1380 1446 1451 1479 1486 3010 3013 3017 3024 3024 3025 3099 3100 3106 3109", "to_the_nearest_spectators_Å": ["H14–H(l) 2.21", "H16–H(l) 2.77", "Ni1–H(l) 2.86"], "structure_Å": "Ni1 0.00 0.00 4.89; C2 -1.77 0.95 4.70; H3 -1.84 1.03 3.61; H4 -2.68 0.62 5.20; C5 -0.82 1.71 5.41; H6 -0.96 1.85 6.49; C7 0.46 1.96 4.87; H8 1.24 2.39 5.50; H9 0.59 2.14 3.79; C10 1.77 -0.92 5.16; H11 1.83 -0.92 6.26; H12 2.68 -0.62 4.64; C13 0.83 -1.74 4.50; H14 0.99 -1.97 3.44; C15 -0.46 -1.95 5.04; H16 -1.23 -2.43 4.42; H17 -0.61 -2.05 6.12; H(l) 2.17 -2.74 1.73; H(l) -0.83 -5.10 3.75; H(l) -0.69 -0.95 2.29"}, "notes": ["Ni(CH2CHCH2)2* is bound differently on the clean face (Ni to 1 Ni and 2 Si; C to 1 Si (×2)), so the two faces' values are of unlike states."], "doubts": ["Some of these results are doubtful; see the notes after them."], "notes_on_the_results": {"doubts": ["Ni(CH2CHCH2)2*, with the layer, moves an atom of the slab by about 0.92 Å, so it doesn't simply lie on the face as that was cut.", "On PET-MAD 12 of 112 starts of Ni(CH2CHCH2)2* broke up, so it may split where it reaches the slab, as most of those starts put it in a ready hole in the layer. Its state is only the lowest that stayed whole."]}, "run_times": ["a search for a fragment's layers with the learned potential PET-MAD (196 atoms): 9,263 s on 16 vCPUs (AMD EPYC).", "anneals by molecular dynamics, and relaxations with a learned potential, and not DFT (156 atoms): 119 s on one shared H100.", "relaxations with a learned potential, and not DFT, 2 runs (156 to 173 atoms): 1 to 2 s each on one shared H100.", "rev-vdW-DF2 relaxation of a slab in our DFT code, 11 runs (156 to 173 atoms): 159 to 1,127 s each on 16 vCPUs (AMD EPYC, Intel Xeon).", "rev-vdW-DF2 single point on a slab in our DFT code, with a search for lower electronic states, 6 runs (156 to 173 atoms): 42 to 880 s each on 16 vCPUs (AMD EPYC, Intel Xeon).", "a search for a fragment's poses with the learned potential PET-MAD (125 atoms): 778 s on 16 vCPUs (AMD EPYC).", "a search for a fragment's poses among spectators with the learned potential PET-MAD (173 atoms): 8,618 s on 16 vCPUs (Intel Xeon).", "r²SCAN+rVV10 single point on a slab in our DFT code, with a search for lower electronic states, 3 runs (156 to 173 atoms): 368 to 789 s each on 16 vCPUs (Intel Xeon).", "optB88-vdW single point on a slab in our DFT code, with a search for lower electronic states, 3 runs (156 to 173 atoms): 112 to 191 s each on 16 vCPUs (Intel Xeon).", "RPBE single point on a slab in our DFT code, with a search for lower electronic states, 3 runs (156 to 173 atoms): 71 to 252 s each on 16 vCPUs (AMD EPYC, Intel Xeon).", "rev-vdW-DF2 force constants of an adsorbate by finite differences in our DFT code, 3 runs (173 atoms): 1,234 to 1,972 s each on 16 vCPUs (AMD EPYC, Intel Xeon).", "rev-vdW-DF2 relaxation with a molecule's height held in our DFT code, with the learned potential PET-MAD choosing the steps (173 atoms): 741 s on 16 vCPUs (Intel Xeon).", "rev-vdW-DF2 single point on a slab in our DFT code, with a search for lower electronic states (173 atoms): 438 s on 32 vCPUs (Intel Xeon).", "r²SCAN+rVV10 single point on a slab in our DFT code, with a search for lower electronic states (173 atoms): 462 s on 32 vCPUs (Intel Xeon).", "optB88-vdW single point on a slab in our DFT code, with a search for lower electronic states (173 atoms): 379 s on 32 vCPUs (Intel Xeon).", "RPBE single point on a slab in our DFT code, with a search for lower electronic states (173 atoms): 273 s on 32 vCPUs (Intel Xeon)."]}